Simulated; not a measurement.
{"formula": "CuRhS2", "space_group": "R3m", "property": "effective masses", "method": {"name": "r²SCAN without spin–orbit coupling or phonons, as the bare bands' conductivity masses, averaged over each edge's carriers at 300 K", "program": "The DFT code and BoltzTraP2 26.3.1", "known_error": "We have no test on the edges of a gap that may lie between d levels, whose masses depend strongly on the functional."}, "notes": ["A carrier's mass is the harmonic mean over directions.", "The distance to the next band is the least at one k-point, among the states within 0.1 eV of the edge.", "Coordinates of k are in the reciprocal axes of the conventional cell.", "The remaining notes are on the crystal's structure and ground state.", "r²SCAN puts Cu's and Ag's filled d levels too high, so such a compound's gap is typically 0.6 to 1.1 eV too narrow, and can close."], "caution": "Some of these results are doubtful; see the notes after them.", "values": {"electron_mass_mₑ": 0.48, "electron_masses_by_direction_mₑ": {"in the ab plane": 0.5, "along c": 0.43}, "electron_density_of_states_mass_mₑ": 1.7, "effective_density_of_conduction_states_at_300_K_per_cm3": 5.8e+19, "conduction_bottom_at": "near k = (0.29, 0.29, 0)", "distance_to_the_next_conduction_band_eV": 1.37, "hole_mass_mₑ": 2.1, "hole_masses_by_direction_mₑ": {"in the ab plane": 2.1, "along c": 2.1}, "hole_density_of_states_mass_mₑ": 7.5, "effective_density_of_valence_states_at_300_K_per_cm3": 5.1e+20, "valence_top_at": "near k = (0.08, 0.09, 1.5)", "distance_to_the_next_valence_band_eV": 0.52}, "structure": {"cell": {"a": 3.52, "c": 18.076}, "sites": [["Cu", "3a", 0, 0, 0], ["Rh", "3a", 0, 0, 0.1491], ["S", "3a", 0, 0, 0.4037], ["S", "3a", 0, 0, 0.8801]], "relaxed_in": "r²SCAN", "starting_structure": "a calculated one from the Alexandria database"}, "ground_state": {"method": "r²SCAN", "program": "dft", "energy_above_hull_meV_per_atom": 43, "magnetic_order": "none"}, "notes_on_the_results": {"notes": ["The valence band comes within 0.02 eV of its top at a point near k = (0.01, 0.14, 1.33) too.", "HSE06 puts the valence top near k = (0, 0.12, 1), so the holes' masses may differ from these.", "The gap of these bands, 0.17 eV, is well under HSE06's with spin–orbit coupling, 0.99, but HSE06 can overstate the gaps of such compounds, so either may be the nearer."]}, "run_times": {"this_property": ["r²SCAN single point with band energies, 6 runs (4 atoms, 432 k-points): from 7 s (bands at 2 k-points) to 13 s (bands at 320 k-points) on 4 vCPUs (Intel Xeon), summing to 66 s.", "BoltzTraP2, band interpolation and Boltzmann transport (4 atoms, 3 bands, 613 irreducible k-points): 9 s on 4 vCPUs (Intel Xeon).", "Together these used 5.0 vCPU-minutes."]}}